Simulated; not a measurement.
{"formula": "Ca5Sn2Bi2", "space_group": "Cmce", "property": "electric field gradients and quadrupole couplings", "method": {"name": "r²SCAN+rVV10", "program": "dft", "known_error": "In our tests on 74 crystals, none a known magnet or with a U, 83 quadrupole couplings lay typically 10% from the measured ones, but small ones can be far off, and in four salts with nearly degenerate d orbitals Fe's Mössbauer splittings were mostly 1.6 to 3 times too large."}, "notes": ["The gradients are for atoms at rest. Vzz is the tensor's principal value of largest size. A coupling is the size of eQVzz/h, for the isotope's tabulated quadrupole moment Q (Stone, IAEA, INDC(NDS)-0833, 2021, and for Bi arXiv:2503.19488). A site's number counts its element's sites in the structure's order. The gradients are calculated with harder PAW data than usual, which can change the gradients at elements other than Bi by about a tenth.", "Spin–orbit coupling is left out, which can move the gradients at and beside Sn and Bi. In our tests it moved some heavy elements' by next to nothing, and Bi's in Bi₂Se₃ by over half.", "The gradients are those of the magnetic state, whose order, uneven filling of the orbitals or slight distortion can give a site a gradient or an asymmetry that the structure's symmetry forbids. Where it makes a site's atoms differ, the largest is given. An NQR line leaves out the hyperfine field of that order, which would split it."], "caution": "Some of these results are doubtful; see the notes after them.", "structure": {"cell": {"a": 16.302, "b": 8.366, "c": 8.305}, "sites": [["Ca", "4a", 0, 0, 0], ["Ca", "16g", 0.1409, 0.1727, 0.3295], ["Sn", "8f", 0, 0.1194, 0.6203], ["Bi", "8d", 0.2009, 0, 0]], "relaxed_in": "r²SCAN+rVV10", "starting_structure": "a calculated one from the Alexandria database"}, "values": {"sites": {"Ca1": {"Vzz_1e21_V_per_m2": -0.85, "asymmetry": 0.32, "isotope": "43Ca", "quadrupole_coupling_size_MHz": 0.836, "highest_NQR_line_MHz": 0.177}, "Ca2": {"Vzz_1e21_V_per_m2": -1.4, "asymmetry": 0.44, "isotope": "43Ca", "quadrupole_coupling_size_MHz": 1.38, "highest_NQR_line_MHz": 0.289}, "Sn": {"Vzz_1e21_V_per_m2": 6.73, "asymmetry": 0.95}, "Bi": {"Vzz_1e21_V_per_m2": 11.3, "asymmetry": 0.38, "Vzz_axis": "at 27° to its shortest bond (to Ca)", "isotope": "209Bi", "quadrupole_coupling_size_MHz": 116, "highest_NQR_line_MHz": 19.1}}}, "ground_state": {"method": "r²SCAN+rVV10", "program": "dft", "energy_above_hull_meV_per_atom": 47, "magnetic_order": "ferromagnetic", "kind_of_order_is_decided_in_this_method": false}, "notes_on_the_results": {"notes": ["By Löwdin's projections, Bi's p orbital along the axis of Vzz holds 1.35 electrons, and the two across it 1.39 each on average. These counts move charge from anions to cations, so they compare only between sites with like neighbours, and to about 0.03 electron. In our tests an imbalance of under 0.2 electron followed the gradient poorly.", "At Ca1, Ca2 and Sn, a coarser mesh of k-points may change the gradient by up to a quarter, or by 0.04 × 10²¹ V/m² where it is small.", "Where the asymmetry is near 1, Vzz's sign and axis say little.", "The remaining notes are on the crystal's structure and ground state.", "The magnetic order is undecided, since the lowest states are too close to rank with confidence. DFT often gives a metal weak moments that the real one lacks, so this one's may not be real.", "The moments vanish in a run with spin–orbit coupling, so the magnetic order that is given may exist only without it."]}, "run_times": {"this_property": ["r²SCAN+rVV10 single point with electric field gradients, 2 runs (18 atoms, spin-polarised, 800 eV cutoff): 2.1 min (144 k-points) and 4.0 min (320 k-points) on 16 vCPUs (AMD EPYC).", "r²SCAN+rVV10 single point (18 atoms, 144 k-points, spin-polarised): 49 s on 16 vCPUs (AMD EPYC).", "Together these used 1.8 vCPU-hours."]}}